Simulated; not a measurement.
{"formula": "HfSi", "space_group": "Pnma", "property": "dilute substitutional solute", "of": {"solute": "P"}, "method": {"name": "r²SCAN supercell, relaxed in a fixed cell and corrected for its strain", "program": "dft", "known_error": "In pure non-magnetic metals, plain r²SCAN missed 22 measured heats of solution by 0.13 eV on average and up to 0.5, 32 changes of volume by 0.6 Å³ and up to 3.8, with transition metals' the worst, and 18 bindings with a vacancy by 0.07 eV and up to 0.2, and all three heats at saturation were 0.3 to 0.7 eV too high; no compound was checked."}, "notes": ["One atom of P took the place of one of Si or Hf in a supercell of 48 atoms that repeats every 9.4 Å, and the atoms were relaxed in the fixed cell. Each of two unlike sites was calculated.", "The values leave out spin–orbit coupling."], "structure": {"cell": {"a": 6.868, "b": 3.772, "c": 5.226}, "sites": [["Hf", "4c", 0.1755, 0.25, 0.1257], ["Si", "4c", 0.043, 0.25, 0.6392]], "relaxed_in": "r²SCAN", "starting_structure": "a measured one from the Crystallography Open Database"}, "values": {"replaces": "Si", "heat_of_solution_from_its_element_eV": -1.16, "chemical_potential_of_the_replaced_atom_for_that_heat_from_its_element_eV": -0.93, "heat_of_solution_at_saturation_eV": 0.92, "change_of_volume_Å3_per_solute_atom": -1.9}, "ground_state": {"method": "r²SCAN", "program": "dft", "energy_above_hull_meV_per_atom": 0, "magnetic_order": "none"}, "notes_on_the_results": {"notes": ["Its heat of solution on Si is −1.16 eV, counted from black P (space group Cmce; measured enthalpies usually start from red P or else from white P, which lies higher), so dissolving it gives off heat. That is for the growth of the host that favours the solute most, with a chemical potential, counted from the element at 0 K, of −0.93 eV for Si, in equilibrium with solid Hf₃Si₂ from the Materials Project. The heat would be 2.07 eV on Hf, in the growth that favours each. So those differences needn't be site preferences. The P prefers the site of Si to that of Hf by 4.16 eV where the host is grown poorest in Si, and the site of Si to that of Hf by 2.30 eV where it is poorest in Hf. At saturation the heat on Si is 0.92 eV, with chemical potentials, counted from the elements at 0 K, of −1.16 eV for P and 0.00 eV for Si, in equilibrium with solid HfP from the Materials Project. The higher the heat at saturation, the less dissolves.", "With the P on Si, relaxing moves the nearest atoms: 2 Si by 0.04 Å outwards; 7 Hf by 0.03 Å inwards on average. The P ends 0.04 Å off the site, and as nearest neighbours has 2 Si at 2.52 Å and 7 Hf at 2.66 to 2.88 Å. By the cell's stress and the host's bulk modulus, each atom of P would shrink the crystal by 1.9 Å³, or 11% of a mean atom's volume. This state has no moments, and no run started with one on the solute.", "On Hf the P would change the volume by +2.4 Å³, ends 0.84 Å off the site, and has 1 Si at 2.19 Å.", "No site between the atoms was calculated. Each cell was relaxed again after the P had been pushed 0.3 Å off its place, so that no symmetry could hold it. That gained no more than 0.02 eV. A lower form may still have been missed. Zero-point motion and the entropy of vibrations are left out."]}, "run_times": {"this_property": ["Choice of a supercell: 3 s on 16 vCPUs (AMD EPYC).", "r²SCAN single point (8 atoms, 1,080 k-points): 1.8 min on 16 vCPUs (AMD EPYC).", "r²SCAN single point, 2 runs (8 atoms, 1,080 k-points): 80 s to 3.5 min each on 4 vCPUs (Intel Xeon).", "r²SCAN relaxation in a fixed cell, 6 runs (48 atoms, 24 k-points): from 51 s (4 steps) to 2.1 min (8 steps) on 16 vCPUs (AMD EPYC), summing to 7.3 min.", "r²SCAN single point, 2 runs (48 atoms, 180 k-points): 3.5 to 4.3 min each on 16 vCPUs (AMD EPYC).", "Together these used 4.8 vCPU-hours.", "Its runs, timed or not, include those on the perfect crystal, but not any shared ones behind its elements' energies and its competing phases."]}}